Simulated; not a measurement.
{"formula": "Co4PdS8", "space_group": "C2/m", "property": "relaxed structure and formation energy", "method": {"name": "r²SCAN", "program": "dft", "known_error": "On compounds other than oxides and halides in our tests, it missed measured formation enthalpies by 0.06 eV per atom and volumes by 1.6% on average. Its competing phases and elements may have used any of our builds. Put on one zero, their energies agreed within 0.13 meV per atom in nine of ten, but about one magnetic run in fifty ended in another state."}, "notes": ["A learned potential took the relaxation's first steps, and DFT finished it. No distortion of lower symmetry was looked for, except any that an order of spins or orbitals brings, so the crystal may be unstable against one.", "The hull is built from a list of measured and predicted phases of these elements, in the same method. Most of those were relaxed by a learned potential and then loosely by DFT, which in a few left the potential's cell as it was.", "In our tests the cohesive energies of 22 transition metals missed by 0.4 eV per atom on average, and a compound carries its elements' errors in proportion.", "A label such as Co1 counts that element's sites, in the structure's order.", "Our list of phases has no other structure of this formula, so none was compared."], "caution": "Some of these results are doubtful; see the notes after them.", "structure": {"cell": {"a": 10.799, "b": 6.652, "c": 7.8, "beta": 132.51}, "sites": [["Co", "4g", 0, 0.269, 0], ["Co", "4i", 0.272, 0, 0.5099], ["Pd", "2c", 0, 0, 0.5], ["S", "4i", 0.011, 0, 0.8234], ["S", "4i", 0.4656, 0, 0.166], ["S", "8j", 0.226, 0.2416, 0.6702]], "relaxed_in": "r²SCAN", "before_relaxation": {"source": "a calculated one from the Alexandria database", "space_group": "C2/m", "cell": {"a": 10.834, "b": 6.664, "c": 7.848, "beta": 132.29}, "sites": [["Co", "4g", 0, 0.272, 0], ["Co", "4i", 0.272, 0, 0.509], ["Pd", "2c", 0, 0, 0.5], ["S", "4i", 0.0092, 0, 0.8247], ["S", "4i", 0.4672, 0, 0.1703], ["S", "8j", 0.2279, 0.242, 0.6717]]}}, "values": {"formation_energy_eV_per_atom": -0.413, "energy_above_hull_meV_per_atom": 70, "cohesive_energy_eV_per_atom": 4.0, "band_gap_eV": 0.0, "states_at_fermi_level_per_eV_per_atom": 0.24, "unenhanced_sommerfeld_coefficient_mJ_per_K2_per_mol_of_atoms": 0.57, "density_g_per_cm3": 4.81, "volume_Å3_per_atom": 15.89, "magnetic_order": "none", "dimensions_of_bonding": 3, "is_polar": false, "nearest_neighbours_Å": {"Co–S": 2.18, "Pd–S": 2.43}, "neighbours": {"Co1": "6 S (2 at 2.20, 2 at 2.26 and 2 at 2.31 Å) [CoS₆ octahedron, angles 78 to 96°]", "Co2": "6 S at 2.18 to 2.32 Å and 1 Pd at 2.89 Å [CoS₆ octahedron, angles 82 to 101°]", "Pd": "6 S (4 at 2.43 and 2 at 2.44 Å) and 2 Co at 2.89 Å [PdS₆ octahedron, angles 83 to 97°]", "S1": "3 Co (2 at 2.31 and 1 at 2.32 Å) and 1 Pd at 2.44 Å", "S2": "3 Co (1 at 2.18 and 2 at 2.20 Å)", "S3": "3 Co (1 at 2.23, 1 at 2.26 and 1 at 2.29 Å) and 1 Pd at 2.43 Å"}, "shortest_distances_of_other_pairs_Å": {"Co–Co": 3.07}, "lowest_mixture_of_other_formulas": [{"formula": "CoS2", "space_group": "Pa-3", "share_of_atoms": 0.577, "formation_energy_eV_per_atom": -0.46, "structure_is_from": "the Materials Project"}, {"formula": "Co3S4", "space_group": "Fd-3m", "share_of_atoms": 0.269, "formation_energy_eV_per_atom": -0.541, "structure_is_from": "the Materials Project"}, {"formula": "PdS", "space_group": "P4_2/m", "share_of_atoms": 0.154, "formation_energy_eV_per_atom": -0.467, "structure_is_from": "the Materials Project"}], "energy_above_that_mixture_meV_per_atom": 70}, "notes_on_the_results": {"notes": ["The states at the Fermi level are averaged over about 0.1 eV. Its bands overlap so little that this average may be what gives it most of them, so they and the Sommerfeld coefficient are only rough.", "Through its 6 S, Co1 shares edges with 6 Co, and corners with 4 Pd. Through its 6 S, Co2 shares a face with 1 Pd, edges with 6 Co, and corners with 2 Pd. Through its 6 S, Pd shares faces with 2 Co, and corners with 12 Co.", "The formation energy is relative to ferromagnetic fcc Co (lower in r²SCAN than its usual form), fcc Pd (ferromagnetic in r²SCAN, unlike the real metal; the moments lower that metal by about 10 meV per Pd atom) and orthorhombic S₈.", "No lower state came from starting with parallel or opposed spins.", "It has no gap, as the valence and conduction bands overlap, by at least 0.19 eV."]}, "run_times": {"relaxation_and_ground_state": ["The learned potential PET-OMat, first guess at the structure, which DFT may not use (13 atoms): 14 s on 4 vCPUs (AMD EPYC).", "r²SCAN single point, 2 runs (13 atoms): 16 s (45 k-points, spin-polarised) and 17 s (6×6×6 k-mesh, light settings) on 4 vCPUs (AMD EPYC).", "r²SCAN single point, 19 runs: from 11 s to 35 s (both of those: 13 atoms, 192 k-points, spin-polarised, light settings) on 16 vCPUs, summing to 7.1 min.", "r²SCAN relaxation (13 atoms, 192 k-points, 6 steps): 15 s on 16 vCPUs (AMD EPYC).", "r²SCAN single point with band energies, 3 runs (13 atoms, 6×6×6 k-mesh): from 8 s (bands at 15 k-points) to 20 s (bands at 271 k-points) on 16 vCPUs (AMD EPYC), summing to 42 s.", "Together these used 2.2 vCPU-hours."]}}